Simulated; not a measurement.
{"formula": "Eu2BiS4", "space_group": "Pnma", "property": "surface energy and work function", "of": {"face": "(0 0 1)", "termination": "S, with S at 0.13 Å and Eu at 0.82 Å beneath it as cut"}, "method": {"name": "r²SCAN on a slab", "program": "dft", "known_error": "In our r²SCAN tests on four faces of Fe and Ni, work functions were 0.25 to 1.0 eV too low, and Fe's mean surface energy matched measurement; other magnets' are untested."}, "notes": ["The slab was started in the crystal's magnetic order, and no other was tried at the face.", "The surface stress is rough: in our test on one face of a metal, it went from 0.8 to 1.9 N/m with the mesh and the thickness.", "The moments are sizes, for each element's outermost atoms, however deep those lie. Each is within a sphere whose radius is about 0.4 of its atom's shortest bond, so a change in that bond at the face changes the value by that alone.", "The cut breaks 17.0 Eu–S (2.97 to 3.53 Å) bonds per nm², for the two new faces together.", "The slab is bare and stoichiometric. A learned potential (PET-OMat) chose its cut and starting positions, from which r²SCAN relaxed it. A reconstruction may have been missed, and no other thickness was tried.", "The values leave out spin–orbit coupling.", "The remaining notes are on the crystal's structure and ground state.", "r²SCAN can make the volume of a compound of divalent Eu 5% too small.", "r²SCAN can choose the wrong magnetic order in a metal."], "caution": "The crystal's structure or ground state is in some doubt; see the notes after the results.", "values": {"surface_energy_J_per_m2": 0.54, "work_function_eV": 5.55, "tensile_surface_stress_averaged_over_directions_N_per_m": 0.5, "outer_atoms_move_out_from_slab_middle_A": {"S": 0.03}, "moment_within_spheres_of_topmost_atoms_μB": {"Eu": 6.58}, "their_moment_within_spheres_in_the_crystal_μB": {"Eu": 6.57}}, "structure": {"cell": {"a": 11.64, "b": 4.043, "c": 14.549}, "sites": [["Eu", "4c", 0.1105, 0.25, 0.0983], ["Eu", "4c", 0.2704, 0.25, 0.3474], ["Bi", "4c", 0.0628, 0.25, 0.6073], ["S", "4c", 0.0197, 0.25, 0.2911], ["S", "4c", 0.06, 0.25, 0.9064], ["S", "4c", 0.2588, 0.25, 0.6997], ["S", "4c", 0.3268, 0.25, 0.9829]], "relaxed_in": "r²SCAN", "starting_structure": "a calculated one from the Materials Project", "slab": {"atoms": 28, "thickness_A": 14.5, "surface_cell": {"a": 4.04, "b": 11.64, "gamma": 90.0}}}, "ground_state": {"method": "r²SCAN", "program": "dft", "energy_above_hull_meV_per_atom": 0, "magnetic_order": "ferromagnetic"}, "notes_on_the_results": {"notes": ["The remaining notes are on the crystal's structure and ground state.", "The ground state's Fermi level lies about 0.2 eV below a gap of about 1.2 eV, with 4 holes between them for every 28 atoms. r²SCAN puts europium's filled 4f states too high, which often closes a gap, and then makes its magnetic order unreliable. In that functional the crystal's electrons nearly fill whole bands, so the real one may well be a semiconductor."]}, "run_times": {"this_property": ["The learned potential PET-OMat, first guess at the structure, which DFT may not use (28 atoms): 10 s on 4 vCPUs (AMD EPYC).", "The learned potential PET-OMat, screening and relaxations of candidate slabs, 4 runs: from 47 s (at most 96 atoms, 1 face) to 6.3 min (at most 96 atoms, 12 faces) on 16 vCPUs, summing to 10 min.", "r²SCAN relaxation in a fixed cell, 5 runs (spin-polarised, cell with vacuum): from 81 s (28 atoms, 36 k-points, 5 steps) to 5.9 min (56 atoms, 18 k-points, 5 steps) on 16 vCPUs, summing to 14 min.", "r²SCAN single point, 8 runs (spin-polarised): from 76 s (28 atoms, 70 k-points, cell with vacuum) to 5.2 min (56 atoms, 42 k-points, cell with vacuum) on 16 vCPUs, summing to 21 min.", "Together these used 12 vCPU-hours.", "These runs were for 5 cuts of its faces together."]}}